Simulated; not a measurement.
{"formula": "Y4Ir2Cu", "space_group": "R-3m", "property": "relaxed structure and formation energy", "method": {"name": "r²SCAN", "program": "dft", "known_error": "On alloys and other crystals with few anions or none in our tests, it missed measured formation enthalpies by 0.05 eV per atom and volumes by 1.5% on average. Its competing phases and elements may have used any of our builds. Put on one zero, their energies agreed within 0.13 meV per atom in nine of ten, but about one magnetic run in fifty ended in another state."}, "notes": ["A learned potential took the relaxation's first steps, and DFT finished it. No distortion of lower symmetry was looked for, except any that an order of spins or orbitals brings, so the crystal may be unstable against one.", "The values with spin–orbit coupling rest on a further run, with no atom moved. All the others leave it out.", "The hull is built from a list of measured and predicted phases of these elements, in the same method. Most of those were relaxed by a learned potential and then loosely by DFT, which in a few left the potential's cell as it was.", "In our tests the cohesive energies of 22 transition metals missed by 0.4 eV per atom on average, and a compound carries its elements' errors in proportion.", "The states at the Fermi level are averaged over about 0.1 eV.", "A label such as Y1 counts that element's sites, in the structure's order.", "The formation energy is relative to hcp Y (ferromagnetic in r²SCAN, unlike the real metal; the moments lower that metal by about 40 meV per Y atom), fcc Ir and fcc Cu.", "Our list of phases has no other structure of this formula, so none was compared."], "values": {"formation_energy_eV_per_atom": -0.675, "energy_above_hull_meV_per_atom": 17, "cohesive_energy_eV_per_atom": 5.62, "band_gap_eV": 0.0, "states_at_fermi_level_per_eV_per_atom": 0.67, "unenhanced_sommerfeld_coefficient_mJ_per_K2_per_mol_of_atoms": 1.57, "density_g_per_cm3": 8.42, "volume_Å3_per_atom": 22.65, "magnetic_order": "none", "formation_energy_with_spin_orbit_eV_per_atom": -0.668, "band_gap_with_spin_orbit_eV": 0.0, "states_at_fermi_level_with_spin_orbit_per_eV_per_atom": 0.64, "dimensions_of_bonding": 3, "is_polar": false, "nearest_neighbours_Å": {"Y–Ir": 2.93, "Y–Cu": 2.97}, "neighbours": {"Y1": "4 Ir (1 at 2.93 and 3 at 2.98 Å), 1 Cu at 2.98 Å and 6 Y (3 at 3.36 and 3 at 3.41 Å)", "Y2": "4 Ir (3 at 2.93 and 1 at 2.96 Å), 3 Cu at 2.97 Å and 6 Y (3 at 3.41 and 3 at 3.46 Å)", "Ir": "8 Y (4 at 2.93, 1 at 2.96 and 3 at 2.98 Å) and 3 Cu at 3.39 Å", "Cu": "8 Y (6 at 2.97 and 2 at 2.98 Å) and 6 Ir at 3.39 Å"}, "lowest_mixture_of_other_formulas": [{"formula": "Y2IrCu", "space_group": "P2_1/m", "share_of_atoms": 0.571, "formation_energy_eV_per_atom": -0.636, "structure_is_from": "Alexandria"}, {"formula": "Y7Ir3", "space_group": "Pnma", "share_of_atoms": 0.238, "formation_energy_eV_per_atom": -0.713, "structure_is_by_analogy": true}, {"formula": "Y5Ir3", "space_group": "P4/ncc", "share_of_atoms": 0.191, "formation_energy_eV_per_atom": -0.832, "structure_is_from": "the Materials Project"}], "energy_above_that_mixture_meV_per_atom": 17}, "structure": {"cell": {"a": 4.832, "c": 23.518}, "sites": [["Y", "6c", 0, 0, 0.1267], ["Y", "6c", 0, 0, 0.377], ["Ir", "6c", 0, 0, 0.2511], ["Cu", "3a", 0, 0, 0]], "relaxed_in": "r²SCAN", "before_relaxation": {"source": "a calculated one from the Alexandria database", "space_group": "R-3m", "cell": {"a": 4.853, "c": 23.742}, "sites": [["Y", "6c", 0, 0, 0.1266], ["Y", "6c", 0, 0, 0.3771], ["Ir", "6c", 0, 0, 0.2513], ["Cu", "3a", 0, 0, 0]]}}, "notes_on_the_results": {"notes": ["No lower state came from starting with parallel or opposed spins."]}, "run_times": {"relaxation_and_ground_state": ["The learned potential PET-MAD, first guess at the structure, which DFT may not use (7 atoms): 12 s on 4 vCPUs (AMD EPYC).", "r²SCAN single point, 11 runs: from 8 s (7 atoms, 242 k-points, light settings) to 24 s (14 atoms, 121 k-points, spin-polarised, light settings) on 4 vCPUs (AMD EPYC), summing to 2.6 min.", "r²SCAN relaxation (7 atoms, 256 k-points, 5 steps): 15 s on 4 vCPUs (AMD EPYC).", "r²SCAN single point with band energies (7 atoms, 256 k-points, bands at 154 k-points): 19 s on 4 vCPUs (AMD EPYC).", "r²SCAN single point with density of states (7 atoms, 108 k-points, 864-point k-mesh for the density of states): 13 s on 4 vCPUs (AMD EPYC).", "r²SCAN+SOC single point with density of states (7 atoms, 108 k-points, 864-point k-mesh for the density of states): 14 s on 16 vCPUs (AMD EPYC).", "Together these used 18 vCPU-minutes."]}}